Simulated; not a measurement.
{"step": "SiHI3* → SiHI2* + I*", "face": "Mo₃Si(110)", "about": "Part of a network of reactions for the thermal atomic layer deposition of Mo3Si on itself. The slab was cut from the crystal at rev-vdW-DF2's lattice (a = 4.891 Å), and is 6.7 Å thick, with its lowest 44% of atoms held and Si outermost. In rev-vdW-DF2 it had the lowest surface energy of 15 endings of 5 low-index faces that aren't polar, each in its smallest cell, at chemical potentials midway between those of the film's equilibria with its two neighbouring solids. In rev-vdW-DF2's tests of this slab with Cl, CO and an adatom, a finer k-mesh than the energies' moved an energy of adsorption by up to 0.008 eV (0.5%), a wider cell (where the site was the same) by 0.005 eV (0.3%), and more held layers by 0.05 eV (3.1%), where the percentages are of those energies' mean size.", "method": "Plane-wave PAW DFT in our DFT code. rev-vdW-DF2 made the structures and vibrations, from starts that learned potentials proposed, and r²SCAN+rVV10, optB88-vdW and RPBE are single points on those structures. optB88-vdW is close kin to rev-vdW-DF2, so their agreement shows little, and RPBE has no dispersion, so it binds large fragments too weakly. A star marks what is adsorbed. Each fragment is alone in its cell on a clean face, where a film that grows is crowded and rough. Energies are electronic, with no zero-point energy unless they say so. The slab is Mo48Si24, with its lowest 32 atoms held, in a cell of 1.35 nm² by 22.5 Å, with a dipole correction. Its k-mesh is 2×2 shifted for structures and 3×3 shifted for energies, which are extrapolated from a Gaussian smearing of 0.2 eV. Each energy had a search for lower electronic states. rev-vdW-DF2's also tested for a magnet, and the other methods have spin only where it found one. Wavenumbers are with the slab held still, so by the reduced mass the stretch of a bond to one of its atoms is too low, by up to about half where that atom is much the lighter. Reactants and products are each at their lowest found, and apart, from runs that aren't among those timed here. For a metal complex that any cycle doses, a whole silane, H2, O2, O3 and N2O, that is only among the forms in which it lands from the gas. Free molecules and solids were relaxed in rev-vdW-DF2 too, in cells and meshes of their own, and each method has one cutoff for them and the slab. Atoms count as bonded within 1.22 times the sum of their covalent radii plus 0.1 Å, and hollows of different stacking aren't told apart.", "search": "The learned potential PET-MAD began 18 scans and 40 guesses with the bonds half made, and refined the lowest, which it also tried at 24 other places. Another learned potential climbed from 32 copies of the lowest tops. DFT tried 2 of the lowest paths, and a lower one may exist. Moves between sites and conformers are taken to be faster than the step. One calculator jumped between all these structures, which is the likely cause of any warning on its trajectory's energy.", "known_errors": ["Against 15 barriers of small molecules on Ru, Rh, Ir and NiAl, derived from measurements (three are those of functionals that match molecular beams, one of them RPBE), the mean absolute error was 0.41 eV (46% of the mean size) in rev-vdW-DF2, 0.50 (55%) in r²SCAN+rVV10, 0.35 (39%) in optB88-vdW and 0.16 (18%) in RPBE. On average rev-vdW-DF2 put the 7 from the gas 0.56 eV (77%) too low, the 5 splittings on the surface 0.29 eV (31%) too low and the 3 recombinations 0.28 eV (22%) too high. In rev-vdW-DF2, 29 differences between them of over 0.2 eV (0.87 on average) were 58% off, and 86% had the right sign. So rev-vdW-DF2 missed our pass mark (0.2 eV and 25%, with differences under 50% off and 85% right in sign). RPBE met it. Trends between faces are barely tested. No measured case had a halogen, a precursor or a large ligand, or was on Mo or a silicide.", "A random 162 steps were searched again on PET-MAD alone, about three times as hard and from another seed. In rev-vdW-DF2 its top was over 0.1 eV lower (about 14% of a typical barrier) in 24, and that much higher in 11. Only 10 of the lower ones were converged saddles that lead to the products, and those were at most 0.5 eV lower.", "As a test of the program alone, VASP made r²SCAN+rVV10 single points on the same structures for 1099 steps of smaller fragments without spin. Its barriers differed from our DFT code's by a mean 0.004 eV (0.6% of their mean size), and by at most 0.03."], "outcome": "The top is a saddle that was converged on DFT's forces, with a negative curvature along its mode. DFT relaxations from its two sides gave the structures before and after it. Those could stop at 0.05 eV/Å, so either may be a shelf and no true minimum.", "top_above_the_reactants_eV": {"rev-vdW-DF2": 0.36, "r²SCAN+rVV10": 0.3, "optB88-vdW": 0.31, "RPBE": 0.12, "range": "0.24 eV, 88% of their mean size (0.06 eV without RPBE)"}, "top_above_the_free_molecule_eV": {"rev-vdW-DF2": -1.94, "r²SCAN+rVV10": -1.92, "optB88-vdW": -1.99, "RPBE": -0.59, "range": "1.40 eV, 87% of their mean size (0.07 eV without RPBE)", "signs": "agree"}, "reaction_energy_eV": {"rev-vdW-DF2": -0.45, "r²SCAN+rVV10": -0.44, "optB88-vdW": -0.43, "RPBE": -0.58, "range": "0.15 eV, 32% of their mean size (0.02 eV without RPBE)", "signs": "agree"}, "rates": {"about": "By transition-state theory, at kT/h over the highest in free energy of the top and the two sides, with no tunnelling, diffusion or count of equivalent paths. Where two fragments meet, a constant is per site, and is to be multiplied by both coverages. The adsorbate's atoms vibrate harmonically on a rigid slab, with imaginary modes and those under 50 cm⁻¹ raised to that, which understates the entropy of what is loosely bound.", "°C": [200, 300, 400], "forward": {"rev-vdW-DF2_zero_point_change_to_the_top_eV": 0.0, "rev-vdW-DF2_prefactor_over_the_top_at_300_°C_per_s": "2.3e+12", "log10_rate_constant_per_s": {"rev-vdW-DF2": [8.6, 9.3, 9.7], "r²SCAN+rVV10": [9.2, 9.7, 10.1], "optB88-vdW": [9.1, 9.7, 10.1], "RPBE": [11.1, 11.3, 11.5], "range": [2.5, 2.0, 1.8], "range_without_RPBE": [0.6, 0.4, 0.4]}}, "backward": {"rev-vdW-DF2_zero_point_change_to_the_top_eV": 0.0, "rev-vdW-DF2_prefactor_over_the_top_at_300_°C_per_s": "1.5e+12", "log10_rate_constant_per_s": {"rev-vdW-DF2": [3.6, 5.1, 6.1], "r²SCAN+rVV10": [4.2, 5.6, 6.6], "optB88-vdW": [4.3, 5.7, 6.6], "RPBE": [4.7, 6.0, 6.9], "range": [1.1, 0.9, 0.8], "range_without_RPBE": [0.7, 0.6, 0.5]}}, "from_the_gas": {"about": "Of an ideal gas that is trapped at every collision, and then either leaves or takes this step, on 15 sites a nm².", "collisions_per_site_and_s_at_10_Pa": [4000.0, 3600.0, 3300.0], "log10_chance_per_collision": {"rev-vdW-DF2": [0.0, 0.0, 0.0], "r²SCAN+rVV10": [0.0, 0.0, 0.0], "optB88-vdW": [0.0, 0.0, 0.0], "RPBE": [-0.1, -0.4, -0.9], "range": [0.1, 0.4, 0.9], "range_without_RPBE": [0.0, 0.0, 0.0]}}}, "in_rev-vdW-DF2": {"apart": {"SiHI3*": "I to 1 Mo (×3); Si to 1 Si", "I*": "I to 1 Mo and 1 Si", "SiHI2*": "I to 1 Mo (×2); Si to 1 Mo"}, "along_the_path": {"before": {"eV_against_the_top_on_the_structures_mesh": -0.36, "parting_I1–Si2_Å": 2.77, "bonded": "I to 1 Mo (×3); Si to 1 Si"}, "top": {"eV_against_the_top_on_the_structures_mesh": 0.0, "parting_I1–Si2_Å": 5.29, "bonded": "I to 1 Si; Si to 1 Si; I to 1 Mo (×2)"}, "after": {"eV_against_the_top_on_the_structures_mesh": -0.23, "parting_I1–Si2_Å": 6.75, "bonded": "I to 1 Mo and 1 Si; Si to 1 Si; I to 1 Mo (×2)"}}, "at_the_top": {"bonds_to_the_slab_Å": {"I1–Si(s)": [2.56], "Si2–Si(s)": [2.33], "I4–Mo(s)": [3.1], "I5–Mo(s)": [3.06]}, "own_bonds_Å": {"Si2–H3": 1.5, "Si2–I4": 2.56, "Si2–I5": 2.55}, "bader_charge_e": -0.74, "bader_charges_e": {"I1": -0.46, "Si2": 1.09, "H3": -0.61, "I4": -0.37, "I5": -0.39}, "work_function_eV": {"clean": 4.7, "with_it": 4.69}, "d_band_centre_of_the_bonded_atoms_when_clean_eV": -0.28, "largest_move_of_a_slab_atom_Å": 0.12, "wavenumbers_cm-1": "14i 28 32 40 49 63 69 85 119 227 282 308 571 637 2094", "structure_Å": "I1 0.00 0.00 2.59; Si2 -4.13 3.29 2.25; H3 -3.80 2.52 3.49; I4 -2.56 5.31 2.49; I5 -6.58 3.97 2.48; Si(s) -0.48 -0.26 0.10; Si(s) -4.41 2.54 0.06; Mo(s) -2.06 5.99 -0.50; Mo(s) -6.87 3.41 -0.50"}}, "doubts": ["Some of these results are doubtful; see the notes after them."], "notes_on_the_results": {"doubts": ["On PET-MAD the molecule broke as it landed in 22 of 112 tries, so it probably also has a faster way to split than this one."]}, "run_times": ["a search for a fragment's poses with the learned potential PET-MAD (77 atoms): 628 s on 16 vCPUs (AMD EPYC).", "a search for a step's saddles with the learned potential PET-MAD (77 atoms): 586 s on 16 vCPUs (AMD EPYC).", "rev-vdW-DF2 search for a saddle and its ends in our DFT code, with the learned potential PET-MAD choosing the steps, 3 runs (77 atoms): 455 to 2,816 s each on 16 vCPUs (AMD EPYC).", "rev-vdW-DF2 relaxation of a slab in our DFT code (72 atoms): 31 s on 16 vCPUs (AMD EPYC).", "rev-vdW-DF2 single point on a slab in our DFT code, with a search for lower electronic states, 3 runs (72 to 77 atoms): 19 to 336 s each on 16 vCPUs (AMD EPYC).", "r²SCAN+rVV10 single point on a slab in our DFT code, with a search for lower electronic states, 2 runs (72 to 77 atoms): 95 to 199 s each on 16 vCPUs (AMD EPYC).", "optB88-vdW single point on a slab in our DFT code, with a search for lower electronic states, 2 runs (72 to 77 atoms): 30 to 63 s each on 16 vCPUs (AMD EPYC).", "RPBE single point on a slab in our DFT code, with a search for lower electronic states, 2 runs (72 to 77 atoms): 39 to 73 s each on 16 vCPUs (AMD EPYC).", "searches for saddles and their ends with a learned potential, and not DFT (77 atoms): 5 s on one shared H100.", "rev-vdW-DF2 force constants of an adsorbate by finite differences in our DFT code (77 atoms): 431 s on 16 vCPUs (AMD EPYC)."]}